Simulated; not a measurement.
{"formula": "Sr3PuN4", "space_group": "Fmm2", "property": "refractive index and optical absorption", "method": {"name": "r²SCAN by independent particles, moved to HSE06's gap, without excitons, local fields, phonons or spin–orbit coupling", "program": "dft", "known_error": "In our test on PbTe, whose gap spin–orbit coupling nearly closes, this method falsely made it a solar cell of 28% efficiency."}, "notes": ["Spin–orbit coupling, which is left out, splits a partly filled f shell, and may change the gap and this spectrum markedly.", "The onsets share the error of HSE06's gap. We have no test on such magnets, and in our tests on four magnetic dioxides of actinides HSE06 missed the measured gap by 0.3 eV on average.", "Coordinates of k are in the reciprocal axes of the conventional cell.", "The remaining notes are on the crystal's structure and ground state.", "A partly filled 5f shell has several states in r²SCAN, and a calculation can end in one that is up to 0.1 eV per atom above the lowest, with another gap and another ranking of the magnetic orders.", "r²SCAN puts the filled 5f levels of plutonium too high and the empty ones too low, so the real gap may be much wider than r²SCAN's.", "With spin–orbit coupling a gap in r²SCAN is usually too narrow, so it needn't be nearer the real one than the gap without.", "r²SCAN can choose the wrong magnetic order, or give one to a crystal that really has none."], "caution": "Some of these results are doubtful; see the notes after them.", "values": {"refractive_index_at_long_wavelengths": 2.62, "electronic_permittivity": 6.85, "refractive_index_at_589_nm": 2.82, "refractive_index_at_589_nm_by_polarisation": {"along a": 2.64, "along b": 2.92, "along c": 2.97}, "birefringence_at_long_wavelengths": 0.131, "birefringence_at_589_nm": 0.329, "abbe_number": null, "onset_of_direct_absorption_at_1_per_μm_eV": 1.57, "onset_above_band_gap_eV": 0.38, "onset_of_direct_absorption_at_10_per_μm_eV": 1.91, "direct_absorption_at_589_nm_per_μm": 17, "efficiency_of_an_ideal_solar_cell_0.5_μm_thick_by_direct_absorption_percent": 22.0}, "structure": {"cell": {"a": 7.369, "b": 10.206, "c": 7.447}, "sites": [["Sr", "4a", 0, 0, 0], ["Sr", "8b", 0.25, 0.25, 0.2448], ["Pu", "4a", 0, 0, 0.481], ["N", "8c", 0, 0.1927, 0.4957], ["N", "8d", 0.2216, 0, 0.2856]], "relaxed_in": "r²SCAN", "starting_structure": "a calculated one, made by putting other elements into a structure from the Materials Project or the Crystallography Open Database and relaxing it with the learned potential PET-OMat"}, "ground_state": {"method": "r²SCAN", "program": "dft", "energy_above_hull_meV_per_atom": 3, "magnetic_order": "ferromagnetic"}, "notes_on_the_results": {"notes": ["Spin–orbit coupling takes much of r²SCAN's gap, so this spectrum, which lacks it, may be far from the real one.", "Every transition is moved up by 0.80 eV, which makes the least direct gap 1.48 eV, as in HSE06. The band gap in HSE06 is 1.19 eV, and without phonons nothing is absorbed between the two.", "The transition across r²SCAN's least direct gap, at a point near k = (0.2, 0, 0), is forbidden or nearly so: its Kane energy 2|p|²/m is under 0.01 eV. No transition at that point up to 3.0 eV higher has a mean Kane energy of 1 eV.", "Some polarisation reaches 1 per μm at 1.55 eV, and at 1.82 eV all of them do, a spread of 0.27 eV. By axis, it is first reached at 1.55 eV along a, 1.60 eV along b and 1.78 eV along c.", "Up to 8 eV, the mean ε₂, smoothed by 0.1 eV, has 5 peaks, of which the lowest in energy and the most prominent are 3.9 at 2.1 eV, 3.9 at 2.5 eV, 5.8 at 4.6 eV and 6.2 at 5.9 eV.", "Light of 589 nm lies above the direct gap, so the index there is the real part of a complex one, which we haven't tested and which can change fast with the wavelength. The mean index doesn't rise from 656 nm to 486, where it is 3.19 and 2.66, so it has no Abbe number.", "Sunlight (AM1.5G) offers 40.5 mA/cm² above the band gap of 1.19 eV, of which a film 500 nm thick on a mirror, with no reflection at its front, absorbs 27.0 by direct transitions. With only the radiative loss of a perfect absorber with that gap, a film's efficiency would be 22.0%. That is as uncertain as the absorption near the edge.", "The shift exceeds the gap that it corrects, so the strength of the absorption near the edge is uncertain. Where that absorption is strong, the index is uncertain too, even at long wavelengths. In a magnet one shift for all transitions is crude, and those within an ion's own shell, which colour many such crystals, are missing. With Pu, spin–orbit coupling could lower the edge by anything from almost nothing to about 1.2 eV, and no value from this spectrum is corrected for that. If p, d or f levels of Pu form a band edge, spin–orbit coupling mixes them, which can brighten a weak or forbidden transition, though not one that parity forbids, and can shrink the spread between polarisations. r²SCAN misplaces the f levels of Pu, so the transitions from or to them are unreliable.", "The remaining notes are on the crystal's structure and ground state.", "The ground state's moments on plutonium are the spins alone, without the orbital moments that spin–orbit coupling brings. The real moments on plutonium, and their order, may be quite different, or they may vanish."]}, "run_times": {"this_property": ["HSE06 single point with band energies (8 atoms, 4×4×4 k-mesh, bands at 1 k-point, spin-polarised): 63 s on 16 vCPUs (AMD EPYC).", "PBEsol+U single point, 3 runs (8 atoms, 16 k-points, spin-polarised): 6 to 15 s each on 4 vCPUs (Intel Xeon), summing to 29 s.", "PBEsol+U search for the lowest filling of the orbitals (8 atoms, 16 k-points, spin-polarised, light settings): 13 s on 4 vCPUs (Intel Xeon).", "HSE06 single point (8 atoms, 4×4×4 k-mesh, spin-polarised): 78 s on 16 vCPUs (Intel Xeon).", "r²SCAN single point with independent-particle optics, 2 runs (8 atoms, 8×8×8 k-mesh, spin-polarised): 22 s (1 k-point for the optics, 39 empty bands) and 2.3 min (56 empty bands, k·p interpolation between the k-points) on 16 vCPUs.", "Together these used 83 vCPU-minutes."]}}